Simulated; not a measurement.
{"formula": "Ti5P3", "space_group": "Pnma", "property": "Bader charges", "method": {"name": "r²SCAN, with Bader's analysis of the density", "program": "our DFT code", "known_error": "In our tests on over 100 crystals, our DFT code's and VASP's mean charges of an element differed by 0.01 e in the median, and by about 0.3 e at most, in perchlorates, where our DFT code's match a calculation with all the electrons."}, "notes": ["Sites are numbered by element in the order of the structure's list, and are given only where an element's atoms differ by 0.05 e or more.", "A Bader charge is not an oxidation state: in a salt it's usually smaller, and in an alloy it also counts how the atoms share the space.", "Our own script averages the atoms' charges, and gives any maximum of the density on a bond between two like atoms of a non-metal or metalloid to those atoms.", "Electrons between the atoms, as in an electride, count as an atom's unless the density has a maximum there."], "caution": "The crystal's structure or ground state is in some doubt; see the notes after the results.", "structure": {"cell": {"a": 9.77, "b": 7.402, "c": 6.489}, "sites": [["Ti", "4c", -0.0001, 0.25, 0.0301], ["Ti", "4c", 0.2074, 0.25, 0.645], ["Ti", "4c", 0.2764, 0.25, 0.1567], ["Ti", "8d", 0.0729, 0.5451, 0.3059], ["P", "4c", 0.0137, 0.25, 0.4229], ["P", "8d", 0.1738, 0.0091, 0.9287]], "relaxed_in": "r²SCAN", "starting_structure": "a calculated one from the Materials Project"}, "values": {"mean_charges_e": {"Ti": 1.17, "P": -1.94}, "charges_of_unlike_sites_e": {"Ti1": 1.05, "Ti2": 1.23, "Ti3": 1.33, "Ti4": 1.11, "P1": -2.01, "P2": -1.91}, "mean_basin_volumes_Å3": {"Ti": 10.8, "P": 21.1}}, "ground_state": {"method": "r²SCAN", "program": "our DFT code", "energy_above_hull_meV_per_atom": 22, "magnetic_order": "none"}, "notes_on_the_results": {"notes": ["The remaining notes are on the crystal's structure and ground state.", "Learned potentials relaxed some other structures of this formula and put them higher, and DFT didn't calculate them, so one may still be lower."]}, "run_times": {"this_property": ["Our DFT code, r²SCAN single point with Bader charges (32 atoms, 200 k-points): 37 s on 16 vCPUs (AMD EPYC)."]}}